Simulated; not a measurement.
{"formula": "BaCrAsO6", "space_group": "P312", "property": "refractive index and optical absorption", "method": {"name": "r²SCAN+U by independent particles, moved to HSE06's gap, without excitons, local fields, phonons or spin–orbit coupling", "program": "dft", "known_error": "We have no test on magnets, and in our tests on 54 other crystals with direct gaps over 1.2 eV, it missed the refractive index measured below the gap by 3% on average."}, "notes": ["The onsets share the error of HSE06's gap. In our tests on 44 magnetic insulators of 3d metals, HSE06 missed the measured gap, mostly an edge of absorption, by 0.7 eV on average, and was usually too wide.", "The remaining notes are on the crystal's structure and ground state.", "In our tests on oxides, the gap in r²SCAN with a U missed measured ones by 0.5 eV on average, and was about as often too wide as too narrow.", "r²SCAN+U can choose the wrong magnetic order, or give one to a crystal that really has none."], "caution": "Some of these results are doubtful; see the notes after them.", "structure": {"cell": {"a": 4.968, "c": 5.719}, "sites": [["Ba", "1a", 0, 0, 0], ["Cr", "1d", "1/3", "2/3", 0.5], ["As", "1f", "2/3", "1/3", 0.5], ["O", "6l", 0.407, 0.0038, 0.6858]], "relaxed_in": "r²SCAN+U (U = 1 eV on Cr)", "starting_structure": "a calculated one from the Alexandria database"}, "values": {"refractive_index_at_long_wavelengths": 2.12, "electronic_permittivity": 4.49, "refractive_index_at_589_nm": 2.25, "refractive_index_at_589_nm_by_polarisation": {"across c": 2.29, "along c": 2.15}, "birefringence_at_long_wavelengths": 0.108, "birefringence_at_589_nm": 0.157, "abbe_number": null, "onset_of_direct_absorption_at_1_per_μm_eV": 2.69, "onset_above_band_gap_eV": 0.07, "onset_of_direct_absorption_at_10_per_μm_eV": 3.43, "direct_absorption_at_589_nm_per_μm": 0, "efficiency_of_an_ideal_solar_cell_0.5_μm_thick_by_direct_absorption_percent": 8.3}, "ground_state": {"method": "r²SCAN+U", "program": "dft", "energy_above_hull_meV_per_atom": 120, "magnetic_order": "antiferromagnetic"}, "notes_on_the_results": {"notes": ["Every transition is moved up by 1.44 eV, which makes the least direct gap 2.67 eV, as in HSE06. The band gap in HSE06 is 2.62 eV, and without phonons nothing is absorbed between the two.", "The transition across r²SCAN+U's least direct gap is weak: its Kane energy 2|p|²/m is 0.01 eV, as a mean over polarisations (0.02 across c and 0.00 along c). No transition at that point up to 3.0 eV higher has a mean Kane energy of 1 eV.", "Some polarisation reaches 1 per μm at 2.67 eV, and at 3.25 eV all of them do, a spread of 0.58 eV. By axis, it is first reached at 2.68 eV across c and 3.21 eV along c. In between, the strongest absorption falls back to 0.12 per μm, at 3.16 eV.", "Up to 10 eV, the mean ε₂, smoothed, has 7 peaks, of which the lowest in energy and the most prominent are 1.0 at 2.9 eV, 4.4 at 3.6 eV, 3.5 at 5.2 eV and 4.4 at 7.1 eV.", "The mean index rises by 0.1606 from 656 to 486 nm, for an Abbe number of 7.8, which doesn't count, since the crystal absorbs at or near those wavelengths.", "Sunlight (AM1.5G) offers 4.8 mA/cm² above the band gap of 2.62 eV, of which a film 500 nm thick on a mirror, with no reflection at its front, absorbs 3.9 by direct transitions. With only the radiative loss of a perfect absorber with that gap, a film's efficiency would be 8.3%. That is as uncertain as the absorption near the edge.", "The shift exceeds the gap that it corrects, so the strength of the absorption near the edge is uncertain. Where that absorption is strong, the index is uncertain too, even at long wavelengths. In a magnet one shift for all transitions is crude, and those within an ion's own shell, which colour many such crystals, are missing.", "The order of its spins splits polarisations that the given structure makes alike, so the spread of the onsets is unsure, and the birefringence may owe something to that order."]}, "run_times": {"this_property": ["HSE06 single point with band energies (18 atoms, 36 k-points, bands at 6 k-points, spin-polarised): 2.0 min on 16 vCPUs (AMD EPYC).", "r²SCAN+U single point with independent-particle optics, 2 runs (18 atoms, 256 k-points, spin-polarised): 1.8 min (1 k-point for the optics, 44 empty bands) and 2.2 h (74 empty bands) on 16 vCPUs (AMD EPYC).", "Together these used 36 vCPU-hours."]}}